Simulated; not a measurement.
{"formula": "K2VF5", "space_group": "Immm", "property": "band gap and magnetic moments under pressure", "method": {"name": "r²SCAN+U (U = 1 eV on V), from cells of slightly less and more volume with the shape and atoms relaxed, at 0 K", "program": "dft", "known_error": "In our tests of r²SCAN on nine mostly stiff crystals without moments, the gap's dE/d ln V was on average 1.0 eV from the measured one and its dE/dP 7 meV per GPa, though a soft crystal's error per GPa can be many times that, and those tests say nothing of a magnet's slopes."}, "notes": ["The remaining notes are on the crystal's structure and ground state.", "In our tests on five chlorides and bromides, the gap in r²SCAN with a U was up to 1.5 eV too narrow. We have tested no fluoride, whose gap may be several eV too narrow.", "r²SCAN+U can choose the wrong magnetic order, or give one to a crystal that really has none."], "caution": "Some of these results are doubtful; see the notes after them.", "values": {"gap_slope_with_pressure_meV_per_GPa": 0.1, "gap_slope_with_log_volume_eV": 0.0, "least_direct_gap_slope_with_log_volume_eV": -0.04, "log_moment_slope_with_log_volume": 0.03, "hydrostatic_bulk_modulus_GPa": 37.5}, "structure": {"cell": {"a": 4.028, "b": 5.904, "c": 11.104}, "sites": [["K", "4i", 0, 0, 0.331], ["V", "2a", 0, 0, 0], ["F", "2b", 0, 0.5, 0.5], ["F", "8l", 0, 0.2275, 0.1235]], "relaxed_in": "r²SCAN+U (U = 1 eV on V)", "starting_structure": "a calculated one from the Alexandria database"}, "ground_state": {"method": "r²SCAN+U", "program": "dft", "energy_above_hull_meV_per_atom": 5, "band_gap_eV": 1.98, "magnetic_order": "antiferromagnetic"}, "notes_on_the_results": {"notes": ["With 2% less and more volume (steps of 0.02 in ln V), and the shape and atoms relaxed, in the same magnetic order, the pressure changes by +0.78 and −0.72 GPa, which is a bulk modulus of 37.5 GPa. Each 1% of volume changes a by 0.08%, b by 0.41% and c by 0.51%.", "The r²SCAN+U gap changes by 0 meV when squeezed and by 0 meV when stretched, so dE/d ln V is 0.00 eV and dE/dP is 0.1 meV per GPa.", "The least direct gap changes by +1 meV when squeezed and by −1 meV when stretched, so its dE/d ln V is −0.04 eV and its dE/dP is 0.9 meV per GPa.", "The integral of the spin density's size, which is 0.26 μB per atom, changes by −0.05% when squeezed and by +0.05% when stretched, so d ln m/d ln V is 0.03.", "A slope of under 1 eV in the volume is within the method's error, so even its sign is unsure."]}, "run_times": {"this_property": ["r²SCAN+U relaxation in a fixed cell, 7 runs (16 atoms, 160 k-points, spin-polarised): from 10 s (2 steps) to 39 s (4 steps) on 16 vCPUs, summing to 3.0 min.", "r²SCAN+U single point with band energies, 3 runs (16 atoms, 160 k-points, bands at 56 k-points, spin-polarised): 14 to 21 s each on 16 vCPUs (Intel Xeon), summing to 55 s.", "Together these used 63 vCPU-minutes."]}}